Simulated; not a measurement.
{"formula": "Mn", "space_group": "P4_132", "property": "dilute substitutional solute", "of": {"solute": "Al"}, "method": {"name": "r²SCAN supercell, relaxed in a fixed cell and corrected for its strain", "program": "dft", "known_error": "In pure non-magnetic metals, plain r²SCAN missed 22 measured heats of solution by 0.13 eV on average and up to 0.5, 32 changes of volume by 0.6 Å³ and up to 3.8, with transition metals' the worst, and 18 bindings with a vacancy by 0.07 eV and up to 0.2, and all three heats at saturation were 0.3 to 0.7 eV too high; no magnet was checked in this functional."}, "notes": ["An element's sites are numbered in the order in which the structure lists them.", "The remaining notes are on the crystal's structure and ground state.", "A real form can lie above another if it is made at high pressure or temperature. DFT can also misrank two forms, as r²SCAN puts rutile above anatase, and hcp Co above bcc.", "r²SCAN can give a metal moments that are too large, or that the real one lacks, and can choose the wrong order.", "r²SCAN's large moments on Mn made several metals' volumes over 5% too large in our tests."], "caution": "The crystal's structure or ground state is in some doubt; see the notes after the results.", "values": {"replaces": "Mn", "site": ["Mn", "12d", 0.125, 0.1975, 0.4475], "heat_of_solution_from_its_element_eV": -0.77, "the_same_with_the_replaced_atom_put_in_its_reference_form_eV": -0.79, "heat_of_solution_at_saturation_eV": null, "change_of_volume_Å3_per_solute_atom": -1.9}, "structure": {"cell": {"a": 6.586}, "sites": [["Mn", "8c", 0.0594, 0.0594, 0.0594], ["Mn", "12d", 0.125, 0.1975, 0.4475]], "relaxed_in": "r²SCAN", "starting_structure": "a measured one from the Crystallography Open Database"}, "ground_state": {"method": "r²SCAN", "program": "dft", "energy_above_hull_meV_per_atom": 21, "magnetic_order": "antiferromagnetic"}, "notes_on_the_results": {"notes": ["One atom of Al took the place of one of Mn in an antiferromagnetic supercell of 60 atoms that repeats every 9.3 Å, and the atoms were relaxed in the fixed cell. Each of three unlike sites was calculated.", "Its heat of solution on Mn2 is −0.77 eV, counted from fcc Al (space group Fm-3m), so dissolving it gives off heat. The heat would be −0.52 eV on Mn2 and −0.45 eV on Mn1. At saturation the heat on Mn2 is −0.03 eV, with a chemical potential, counted from the element at 0 K, of −0.74 eV for Al, in equilibrium with elemental Mn and solid Mn₃Al from our own calculations. That heat depends on how stable solid Mn₃Al really is, for which only a predicted structure was used. The host lies 20 meV per atom above the reference form of its element. The replaced atom is counted as joining the host itself, but the solute's chemical potential at saturation is the one beside that form, so where a compound sets it, that heat is lower than it would be beside the host. The heat at saturation isn't settled for this form of the host, and is only for information.", "With the Al on Mn2, relaxing moves the nearest atoms: 12 Mn by under 0.01 Å on average. The Al stays on the site, and as nearest neighbours has 12 Mn at 2.70 to 2.87 Å. By the cell's stress and the host's bulk modulus, each atom of Al would shrink the crystal by 1.9 Å³, or 13% of a mean atom's volume. The Al itself has next to no moment. The cell has a net moment of 4.26 μB.", "On Mn2 the Al would change the volume by −0.4 Å³, and has 12 Mn at 2.69 to 2.87 Å. On Mn1 it would change the volume by +1.2 Å³, and has 12 Mn at 2.47 to 2.79 Å.", "No site between the atoms was calculated. Each cell was relaxed again after the Al had been pushed 0.3 Å off its place, so that no symmetry could hold it. That gained no more than 0.02 eV. A lower form may still have been missed. Zero-point motion and the entropy of vibrations are left out.", "The remaining notes are on the crystal's structure and ground state.", "Its volume ends 13% larger than in the measured structure from which it began, which is beyond the usual error.", "The crystal lies 21 meV per atom above another structure of this formula, in space group Im-3m.", "A non-collinear magnetic order, of which none was calculated, is likely to be lower.", "In its magnetic order, a distortion strains the crystal by up to 0.9% and shifts atoms by up to 0.04 Å, which is averaged out in the structure that is given."]}, "run_times": {"this_property": ["Choice of a supercell: 2 s on 16 vCPUs (AMD EPYC).", "r²SCAN single point (20 atoms, 540 k-points, spin-polarised): 2.2 min on 16 vCPUs (AMD EPYC).", "r²SCAN single point, 5 runs (spin-polarised): from 1.7 min (20 atoms, 540 k-points) to 12 min (60 atoms, 180 k-points) on 16 vCPUs (AMD EPYC), summing to 34 min.", "r²SCAN relaxation in a fixed cell, 9 runs (60 atoms, 18 k-points, spin-polarised): from 1.7 min (4 steps) to 3.6 min (6 steps) on 16 vCPUs (AMD EPYC), summing to 23 min.", "Together these used 16 vCPU-hours.", "Its runs, timed or not, include those on the perfect crystal, but not any shared ones behind its elements' energies and its competing phases."]}}